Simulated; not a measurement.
{"formula": "Na3Li3HgCl8", "space_group": "R-3m", "property": "band gap", "method": {"name": "HSE06, without phonons or spin–orbit coupling, but for the values that name the coupling", "program": "dft", "known_error": "In our tests on 150 semiconductors to which it gave 1 to 4 eV, HSE06 missed the measured gap by 0.3 eV on average, and was up to about 1 eV too narrow in ionic ones."}, "notes": ["The change that spin–orbit coupling makes to the gap is from HSE06 made self-consistent with it.", "Coordinates of k are in the reciprocal axes of the conventional cell."], "values": {"band_gap_eV": 3.9, "gap_type": "direct", "valence_top_at": "Γ", "conduction_bottom_at": "Γ", "least_direct_gap_eV": 3.9, "band_gap_with_spin_orbit_eV": 3.87, "least_direct_gap_with_spin_orbit_eV": 3.87}, "structure": {"cell": {"a": 7.577, "c": 19.049}, "sites": [["Na", "9d", 0.5, 0, 0.5], ["Li", "9e", 0.5, 0, 0], ["Hg", "3a", 0, 0, 0], ["Cl", "6c", 0, 0, 0.2564], ["Cl", "18h", 0.1631, 0.8369, 0.5892]], "relaxed_in": "r²SCAN", "starting_structure": "a calculated one from the Alexandria database"}, "ground_state": {"method": "r²SCAN", "program": "dft", "energy_above_hull_meV_per_atom": 19, "band_gap_eV": 3.06, "band_gap_with_spin_orbit_eV": 3.02, "magnetic_order": "none"}, "notes_on_the_results": {"notes": ["The valence bands are as high at the zone-boundary point k = (0, 0.5, 1), to within 0.01 eV."]}, "run_times": {"this_property": ["HSE06 single point with band energies (15 atoms, 16 k-points, bands at 2 k-points): 15 s on 16 vCPUs (Intel Xeon).", "HSE06 single point (15 atoms, 16 k-points): 9 s on 16 vCPUs (Intel Xeon).", "HSE06+SOC single point (15 atoms, 16 k-points): 62 s on 16 vCPUs (Intel Xeon).", "Together these used 23 vCPU-minutes."]}}